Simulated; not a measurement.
{"formula": "Pt5AgZn6", "space_group": "Cmmm", "property": "Bader charges", "method": {"name": "r²SCAN, with Bader's analysis of the density", "program": "our DFT code", "known_error": "In our tests on over 100 crystals, our DFT code's and VASP's mean charges of an element differed by 0.01 e in the median, and by about 0.3 e at most, in perchlorates, where our DFT code's match a calculation with all the electrons."}, "notes": ["Sites are numbered by element in the order of the structure's list, and are given only where an element's atoms differ by 0.05 e or more.", "A Bader charge is not an oxidation state: in a salt it's usually smaller, and in an alloy it also counts how the atoms share the space.", "Our own script averages the atoms' charges, and gives any maximum of the density on a bond between two like atoms of a non-metal or metalloid to those atoms.", "Electrons between the atoms, as in an electride, count as an atom's unless the density has a maximum there.", "The values leave out spin–orbit coupling."], "structure": {"cell": {"a": 4.029, "b": 12.069, "c": 7.08}, "sites": [["Pt", "2a", 0, 0, 0], ["Pt", "4i", 0, 0.334, 0], ["Pt", "4j", 0, 0.3346, 0.5], ["Ag", "2d", 0, 0, 0.5], ["Zn", "4l", 0, 0.5, 0.2436], ["Zn", "8n", 0, 0.1696, 0.2465]], "relaxed_in": "r²SCAN", "starting_structure": "a calculated one from the Alexandria database"}, "values": {"mean_charges_e": {"Pt": -0.72, "Ag": -0.07, "Zn": 0.61}, "charges_of_unlike_sites_e": {"Pt1": -0.72, "Pt2": -0.68, "Pt3": -0.76}, "mean_basin_volumes_Å3": {"Pt": 18.6, "Ag": 15.8, "Zn": 10.5}}, "ground_state": {"method": "r²SCAN", "program": "our DFT code", "energy_above_hull_meV_per_atom": 18, "magnetic_order": "none"}, "run_times": {"this_property": ["Our DFT code, r²SCAN single point with Bader charges (12 atoms, 480 k-points): 55 s on 4 vCPUs (AMD EPYC)."]}}